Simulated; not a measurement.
{"series": "Core levels after a step on amorphous SiO₂ with 4.1 OH per nm²: SiMe₃Cl binds at O–H and loses L as HL", "what_changes": "which ligand L reacts", "about": "These values are gathered from the members' own records, and the series may have further members that aren't given here. A pair of members is compared in the methods that have both. The methods disagree on it if two put it in opposite orders, each by more than any stated margin, and it's otherwise too close to tell if one is within that margin. Signs are counted likewise. A percentage is null where the mean size is within the margin. Agreement between methods doesn't show that they're right.", "quantities": [{"quantity": "Si 2p3/2 binding energy from the clean face's vacuum level, in eV", "methods_and_checks": ["Plane-wave PAW DFT in VASP 6.6.1, as the difference of total energies with and without a core hole, corrected on a surface for the hole's periodic images. Each functional takes the same structure, which r²SCAN+rVV10 in our DFT code relaxed, mostly from a learned potential's proposal. Each element's binding energies are tied to one measured line, so the functionals' agreement on their size shows little, and it's their changes between members that test them. The runs have a frozen core, and on our test molecules r²SCAN's 2p shifts of Al, Si, P and S were on average 6 to 7% larger than all-electron PySCF's, by up to 0.6 eV, and some metals' were off by as large a share or more. A small shift whose initial- and final-state parts nearly cancel can be off by a larger one. A member with unlike atoms of an element gives the sort that its note names. Unless the quantity names an element, that atom can be of another element from one member to the next, as the one that binds comes first. Outside metals each face has its own zero, its vacuum level, so a change of binding energy between faces includes that of their potentials, and spectra wouldn't show it as it stands. Members can differ in their site and coverage, and their own records have the known errors."], "members": [{"member": "Cl", "note": "2p3/2 of Si in C3H9Si, bonded to 3 C, and to O of the surface; its sort is unchecked against measurements", "r²SCAN": 106.6, "HSE06": 106.62, "PBEsol": 106.53}, {"member": "Me", "note": "2p3/2 of Si in C2H6ClSi, bonded to 2 C and Cl, and to O of the surface; its sort is unchecked against measurements", "r²SCAN": 107.83, "HSE06": 107.88, "PBEsol": 107.7}], "agreement": {"margin": 0.1, "all methods": {"on_each_member's_sign": {"agree": 2, "disagree": 0}, "on_each_pair's_order": {"agree": 1, "disagree": 0}}, "HSE06 against r²SCAN": {"on_each_member's_sign": {"agree": 2, "disagree": 0}, "on_each_pair's_order": {"agree": 1, "disagree": 0}, "mean_difference": 0.035, "mean_absolute_difference_as_percent_of_the_mean_size": 0.0, "mean_absolute_difference_in_changes_between_members_as_percent_of_their_mean_size": 2.4}, "PBEsol against r²SCAN": {"on_each_member's_sign": {"agree": 2, "disagree": 0}, "on_each_pair's_order": {"agree": 1, "disagree": 0}, "mean_difference": -0.1, "mean_absolute_difference_as_percent_of_the_mean_size": 0.1, "mean_absolute_difference_in_changes_between_members_as_percent_of_their_mean_size": 4.9}}}, {"quantity": "C 1s binding energy from the clean face's vacuum level, in eV", "methods_and_checks": ["Plane-wave PAW DFT in VASP 6.6.1, as the difference of total energies with and without a core hole, corrected on a surface for the hole's periodic images. Each functional takes the same structure, which r²SCAN+rVV10 in our DFT code relaxed, mostly from a learned potential's proposal. Each element's binding energies are tied to one measured line, so the functionals' agreement on their size shows little, and it's their changes between members that test them. The runs have a frozen core, and on our test molecules r²SCAN's 2p shifts of Al, Si, P and S were on average 6 to 7% larger than all-electron PySCF's, by up to 0.6 eV, and some metals' were off by as large a share or more. A small shift whose initial- and final-state parts nearly cancel can be off by a larger one. A member with unlike atoms of an element gives the sort that its note names. Unless the quantity names an element, that atom can be of another element from one member to the next, as the one that binds comes first. Outside metals each face has its own zero, its vacuum level, so a change of binding energy between faces includes that of their potentials, and spectra wouldn't show it as it stands. Members can differ in their site and coverage, and their own records have the known errors."], "members": [{"member": "Cl", "note": "1s of C in C3H9Si, bonded to 3 H and Si; its sort is unchecked against measurements", "r²SCAN": 289.76, "HSE06": 289.79, "PBEsol": 289.78}, {"member": "Me", "note": "1s of C in C2H6ClSi, bonded to 3 H and Si; its sort is unchecked against measurements", "r²SCAN": 290.16, "HSE06": 290.2, "PBEsol": 290.17}], "agreement": {"margin": 0.1, "all methods": {"on_each_member's_sign": {"agree": 2, "disagree": 0}, "on_each_pair's_order": {"agree": 1, "disagree": 0}}, "HSE06 against r²SCAN": {"on_each_member's_sign": {"agree": 2, "disagree": 0}, "on_each_pair's_order": {"agree": 1, "disagree": 0}, "mean_difference": 0.035, "mean_absolute_difference_as_percent_of_the_mean_size": 0.0, "mean_absolute_difference_in_changes_between_members_as_percent_of_their_mean_size": 2.5}, "PBEsol against r²SCAN": {"on_each_member's_sign": {"agree": 2, "disagree": 0}, "on_each_pair's_order": {"agree": 1, "disagree": 0}, "mean_difference": 0.015, "mean_absolute_difference_as_percent_of_the_mean_size": 0.0, "mean_absolute_difference_in_changes_between_members_as_percent_of_their_mean_size": 2.5}}}, {"quantity": "shift from the substrate's own line, of a surface atom that the species has changed, in eV", "methods_and_checks": ["Plane-wave PAW DFT in VASP 6.6.1, as the difference of total energies with and without a core hole, corrected on a surface for the hole's periodic images. Each functional takes the same structure, which r²SCAN+rVV10 in our DFT code relaxed, mostly from a learned potential's proposal. Each element's binding energies are tied to one measured line, so the functionals' agreement on their size shows little, and it's their changes between members that test them. The runs have a frozen core, and on our test molecules r²SCAN's 2p shifts of Al, Si, P and S were on average 6 to 7% larger than all-electron PySCF's, by up to 0.6 eV, and some metals' were off by as large a share or more. A small shift whose initial- and final-state parts nearly cancel can be off by a larger one. A member with unlike atoms of an element gives the sort that its note names. Unless the quantity names an element, that atom can be of another element from one member to the next, as the one that binds comes first. Outside metals each face has its own zero, its vacuum level, so a change of binding energy between faces includes that of their potentials, and spectra wouldn't show it as it stands. Members can differ in their site and coverage, and their own records have the known errors."], "members": [{"member": "Cl", "note": "1s of surface O bonded to Si, and to Si of the species; its sort is unchecked against measurements", "r²SCAN": -0.61, "HSE06": -0.62, "PBEsol": -0.58}, {"member": "Me", "note": "1s of surface O bonded to Si, and to Si of the species; its sort is unchecked against measurements", "r²SCAN": -0.12, "HSE06": -0.12, "PBEsol": -0.1}], "agreement": {"margin": 0.1, "all methods": {"on_each_member's_sign": {"agree": 1, "disagree": 0, "too_close_to_tell": 1}, "on_each_pair's_order": {"agree": 1, "disagree": 0}}, "HSE06 against r²SCAN": {"on_each_member's_sign": {"agree": 2, "disagree": 0}, "on_each_pair's_order": {"agree": 1, "disagree": 0}, "mean_difference": -0.005, "mean_absolute_difference_as_percent_of_the_mean_size": 1.4, "mean_absolute_difference_in_changes_between_members_as_percent_of_their_mean_size": 2.0}, "PBEsol against r²SCAN": {"on_each_member's_sign": {"agree": 1, "disagree": 0, "too_close_to_tell": 1}, "on_each_pair's_order": {"agree": 1, "disagree": 0}, "mean_difference": 0.025, "mean_absolute_difference_as_percent_of_the_mean_size": 6.8, "mean_absolute_difference_in_changes_between_members_as_percent_of_their_mean_size": 2.0}}}]}